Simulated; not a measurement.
{"formula": "EuO", "space_group": "Fm-3m", "property": "the elastic constants, and the bulk, shear and Young's moduli", "method": {"name": "small strains, starting from the crystal as relaxed in vdW-DF-cx", "program": "VASP 6.6.1", "run_in": "vdW-DF-cx", "as_run": ["VASP strained the relaxed crystal, in vdW-DF-cx."], "in_general": "The cell is strained slightly along each independent direction, its atoms are relaxed, and the elastic constants are read from the stresses, in the ground state's own method and magnetic order. The moduli are Hill's means for a dense polycrystal at 0 K. They say how a perfect crystal gives at first, and nothing of when it yields or breaks. Our DFT code, VASP or ABINIT gives the forces and stresses, and our own scripts fit the constants to them. Outside our DFT code they also relax the atoms, and they correct VASP's stress for its cutoff.", "caveats": ["The ground state's runs didn't search the filling of the open d or f shell, so a state of lower energy, perhaps with a gap, may have been missed."]}, "notes": ["VASP strained the relaxed crystal, in vdW-DF-cx."], "structure": {"cell": {"a": 4.985}, "sites": [["Eu", "4a", 0, 0, 0], ["O", "4b", 0.5, 0.5, 0.5]], "relaxed_in": "vdW-DF-cx", "starting_structure": "a measured one from the Crystallography Open Database"}, "values": {"bulk_modulus_in_GPa": 110, "shear_modulus_in_GPa": 70, "Young's_modulus_in_GPa": 173}, "notes_on_the_results": {"notes": ["Elastic constants in GPa (atoms relaxed under strains of about 2%): C₁₁ = 239, C₁₂ = 46.0, C₄₄ = 56.2.", "A polycrystal, by Hill's mean: bulk modulus 110 GPa, shear modulus 69.9 GPa, Young's modulus 173 GPa, Poisson's ratio 0.24."]}, "run_times": {"this_calculation": ["The learned potential PET-OMat, finite-difference Hessian to precondition DFT's relaxation, 3 runs (2 atoms): 1 s each on 4 vCPUs (AMD EPYC), summing to 3 s.", "VASP, vdW-DF-cx relaxation in a fixed cell for the elastic constants, 3 runs (2 atoms, 23×23×23 k-mesh, spin-polarised, 1 step): 62 s to 8.4 min each on 16 vCPUs (AMD EPYC), summing to 15 min.", "Together these used 4.0 vCPU-hours."]}}